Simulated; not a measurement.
{"formula": "LaY2Rh3", "space_group": "P-3m1", "property": "electric field gradients and quadrupole couplings", "method": {"name": "r²SCAN", "program": "dft", "known_error": "In our tests on 74 crystals, 83 quadrupole couplings of various elements lay typically 10% from the measured ones, and within 25% four times in five, though small ones can be far off."}, "notes": ["The gradients are for atoms at rest. Vzz is the tensor's principal value of largest size. A coupling is the size of eQVzz/h, for the isotope's tabulated quadrupole moment Q (Stone, IAEA, INDC(NDS)-0833, 2021). A site's number counts its element's sites in the structure's order."], "caution": "Some of these results are doubtful; see the notes after them.", "values": {"sites": {"La": {"Vzz_1e21_V_per_m2": 0.18, "asymmetry": 0.0, "Vzz_axis": "along c (towards a neighbouring Rh)", "isotope": "139La", "quadrupole_coupling_size_MHz": 0.887, "highest_NQR_line_MHz": 0.19}, "Y": {"Vzz_1e21_V_per_m2": 0.36, "asymmetry": 0.0}, "Rh1": {"Vzz_1e21_V_per_m2": 3.68, "asymmetry": 0.0}, "Rh2": {"Vzz_1e21_V_per_m2": -1.69, "asymmetry": 0.0}}}, "structure": {"cell": {"a": 4.91, "c": 6.027}, "sites": [["La", "1a", 0, 0, 0], ["Y", "2d", "1/3", "2/3", 0.3386], ["Rh", "1b", 0, 0, 0.5], ["Rh", "2d", "1/3", "2/3", 0.8235]], "relaxed_in": "r²SCAN", "starting_structure": "a calculated one from the Alexandria database"}, "ground_state": {"method": "r²SCAN", "program": "dft", "energy_above_hull_meV_per_atom": 77, "magnetic_order": "none"}, "notes_on_the_results": {"notes": ["At La, a coarser mesh of k-points changes the gradient by 6%.", "At Y, Rh1 and Rh2, a coarser mesh of k-points may change the gradient by up to a quarter, or by 0.04 × 10²¹ V/m² where it is small."]}, "run_times": {"this_property": ["r²SCAN single point with electric field gradients (6 atoms, 3,888 k-points): 17 s on 16 vCPUs (AMD EPYC).", "r²SCAN single point with electric field gradients (6 atoms, 1,764 k-points): 25 s on 4 vCPUs (AMD EPYC).", "Together these used 6.2 vCPU-minutes."]}}